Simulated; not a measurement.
{"property": "core-level binding energies and their shifts (XPS)", "surface": "β-Si₃N₄(0001) with 6.0 NH₂ and 6.0 NH per nm²", "species": "What this step leaves on the surface.", "step": "Co-reactant's ligand exchange, on β-Si₃N₄(0001) with 6.0 NH₂ and 6.0 NH per nm²: first Si₂Cl₆ binds at N–H and loses Cl as HCl; and in this step N₂H₄ replaces the grafted group's Cl with NHNH₂, releasing HCl", "equation": "N–Si(SiCl₃)Cl₂* + N₂H₄ → N–Si(SiCl₃)Cl(NHNH₂)* + HCl", "notation": "A star marks what is bound to the surface. The atoms before a grafted atom count the surface's hydrogens that its ligands have taken, and it may be bonded to more. SiCl₃ is trichlorosilyl.", "molecules": ["Si₂Cl₆, hexachlorodisilane (HCDS)", "N₂H₄, hydrazine", "HCl, hydrogen chloride"], "structure_from": "r²SCAN+rVV10 in our DFT code relaxed it, after a search with a learned potential. In that functional the step's energy is +0.15 eV, where a negative one is downhill. That doesn't show that the step occurs, and the product may have lower forms.", "series": ["Core levels after a step on several surfaces: first Si₂Cl₆ binds at X–H and loses Cl as HCl; and in this step N₂H₄ replaces the grafted group's Cl with NHNH₂, releasing HCl, changing the surface", "Core levels after a step on β-Si₃N₄(0001) with 6.0 NH₂ and 6.0 NH per nm²: first a precursor of Si binds at N–H and loses Cl as HCl; and in this step N₂H₄ replaces the grafted group's Cl with NHNH₂, releasing HCl, changing the rest of the precursor", "Core levels after a step on β-Si₃N₄(0001) with 6.0 NH₂ and 6.0 NH per nm²: first Si₂Cl₆ binds at N–H and loses Cl as HCl; and in this step HY replaces the grafted group's Cl with Y, releasing HCl, changing the molecule HY"], "slab": "The slab was cut from the bulk crystal, with five atomic planes. Its lowest layers are held at the bulk's places, and their cut bonds are capped with H. Its top was annealed with the learned potential PET-MAD-S 1.6, and r²SCAN+rVV10 then chose among several forms. Here its cell has 47 Si, 71 N, 47 H and 4 Cl in all, on 1.50 nm², which makes 0.67 of the added species per nm². The crystal's own narrow channels run straight through the slab, to its held back.", "definition": "A binding energy is the energy that takes one electron out of that atom's core shell, with the other electrons relaxed and the nuclei held, as in the main line of an X-ray photoelectron spectrum (XPS). It counts from the clean face's vacuum level, with the substrate's own lines held where they are on the clean face, as spectra are aligned in practice. A measured spectrum counts from the sample's Fermi level, and so lies several eV lower, so it's the distances between the lines here, the substrate's included, that compare with one. A shift is this line less the other, so that a positive one is a higher binding energy. Its initial-state part is the change in the depth of the shell's Kohn–Sham level without a hole, and its final-state part is the rest, which is negative where the hole is better screened. Satellites, multiplets and vibrations are left out.", "method": "Plane-wave PAW DFT in VASP 6.6.1, in r²SCAN, HSE06 and PBEsol, all on that one structure, with a cutoff of 450 eV, real-space projectors, Gaussian smearing of 0.05 eV, the Γ point, and the Coulomb kernel cut off across the vacuum. The PAW files are Si_GW, N_GW, H and Cl_GW. Each energy is the difference of two self-consistent total energies, with and without the hole (ΔSCF). The hole is spherical and has no spin, and the rest of the core is frozen. The runs have no spin. The electron leaves the slab. Our own classical correction turns the thin slab, with a hole in every cell, into a thick solid with one hole. It treats the hole as a charge in a layered dielectric (after Komsa and Pasquarello, Phys. Rev. Lett. 110, 095505, 2013), whose permittivity is the slab's own answer to a field in r²SCAN. With a hole the bands' fillings are held, with few or no empty bands, so VASP's warnings of too few bands and of their order are expected. The energy is minimised until a step gains under 3 meV, or for at most 16 steps (twice, if those still gain over 30), in PBEsol from the ground state's orbitals, and then in each other functional from the last one's. That aims at the state which grows out of the ground state, though where the hole pulls an empty level down, electrons can drift into it. Charges are Bader's, from critic2, and count the hole's own. They're only a rough guide to a shift, since a hole makes its atom's basin swell, and the border between two atoms of one element moves easily. So a species' gain of Bader electrons overstates what the hole draws from the slab, most of all where its atom is bonded to the surface. A bond here is a distance within about 0.4 Å of the sum of two covalent radii. For H that is 0.3 Å, so a line's fragment may be named without an H that bridges to the surface.", "scale": "The calculation gives only differences, so each functional is made to match one measured line of each element, which no shift depends on: Si 2p3/2 at 107.1 eV in SiH4 gas (our estimate from the 107.3 eV that Ozaki et al., 2016 give for Si 2p, which we take for the doublet's centre); Cl 2p3/2 at 207.39 eV in HCl gas (as given by Beach, 1985); N 1s at 405.52 eV in NH3 gas (as given by Jana and Herbert, 2023).", "known_errors": "Our lab check was on OH, water and small molecules on oxides, half of them on TiO₂. r²SCAN missed 14 measured shifts between two lines of one element in one sample by 0.30 eV on average, or 11% of their mean size (HSE06 by 0.31 eV and PBEsol by 0.29 eV), and by 1.1 at most, and had the right sign in 14 of the 14 of 0.2 eV or more. It missed 4 distances between lines of unlike elements by 0.34 eV on average, or 0.16% (HSE06 by 0.26 eV and PBEsol by 0.53 eV), and by 0.5 at most. That met our own marks. It had no case like this one, with such a species on this sort of substrate, so these values' errors may be larger. On the molecules by which we chose the PAW files, r²SCAN's shifts differed on average from those of all-electron PySCF, whose whole core relaxes, by 0.18 eV for Si (7%; 6 molecules; 0.11 eV in the final-state part alone), 0.09 eV for Cl (3%; 7 molecules; 0.03 eV in the final-state part alone) and 0.04 eV for N (1%; 8 molecules; 0.02 eV in the final-state part alone). In tests on a few insulators and semiconductors, a line moved by 0.03 eV on average and 0.16 at most with the holes twice as far apart, at the same coverage (21 holes, in PBEsol); by 0.03 eV on average and 0.10 at most with a thicker slab (9 holes, in PBEsol); by 0.01 eV on average and 0.08 at most with a finer k-mesh (15 holes, in PBEsol); by 0.03 eV on average and 0.13 at most with a cutoff of 600 eV and exact projectors (9 holes, in r²SCAN). Between our thin slabs of one compound, the distance of the substrate's own lines from each other varies by up to about 0.4 eV (0.7 in SrTiO₃). No shift of a surface species from a free molecule was checked against measurements, and such a one also has the error of the face's vacuum level. The lines are for this coverage, and include the field of the species in the other cells. In three PBEsol tests outside metals, a quarter of the coverage moved a line by 0.14 to 0.37 eV, or 14 to 27% of the species' change to the vacuum level. A line also depends on its structure: bonds 0.02 Å shorter moved one molecule's Hf 4f by 0.22 eV.", "substrate": {"about": "Its own lines are of a hole on one atom near the clean slab's middle, which is only 4 Å under its outermost atoms, moved by their initial-state shifts to the mean of that element's atoms there.", "binding_energy_eV": {"Si 2p3/2": {"r²SCAN": 104.67, "HSE06": 104.68, "PBEsol": 104.55}, "N 1s": {"r²SCAN": 400.42, "HSE06": 400.44, "PBEsol": 400.55}}, "standard_deviation_of_those_atoms'_levels_in_r²SCAN_eV": {"Si": 0.05, "N": 0.1}, "electronic_permittivity_in_the_slab's_middle_in_r²SCAN": 4.1, "change_of_the_vacuum_level_from_the_clean_face's_in_r²SCAN_eV": 0.51}, "lines": [{"line": "Si 2p3/2", "atom": "Si1", "which_is": "Si in Cl4H3N2Si2, bonded to N, Cl and Si, and to N of the surface", "atoms_like_it_with_itself": 1, "bond_lengths_ang": {"N": [1.71], "Cl": [2.08], "Si": [2.35], "surface N": [1.67]}, "height_over_the_clean_face's_outermost_heavy_atom_ang": 1.6, "binding_energy_eV": {"r²SCAN": 105.99, "HSE06": 106.09, "PBEsol": 105.88}, "shifts": [{"from": "the substrate's own line", "eV": {"r²SCAN": 1.32, "HSE06": 1.41, "PBEsol": 1.33}, "initial-state_part_in_r²SCAN_eV": 1.24, "final-state_part_in_r²SCAN_eV": 0.08}, {"from": "free Si2Cl6's Si bonded to 3 Cl and Si", "eV": {"r²SCAN": -3.19, "HSE06": -3.21, "PBEsol": -3.17}, "initial-state_part_in_r²SCAN_eV": -2.34, "final-state_part_in_r²SCAN_eV": -0.85}], "in_r²SCAN": {"bader_charge_without_and_with_the_hole_e": [2.72, 1.81], "species'_gain_of_bader_electrons_with_the_hole": 0.34, "correction_for_the_hole's_images_already_included_eV": 2.4}}, {"line": "Cl 2p3/2", "atom": "Cl2", "which_is": "Cl in Cl4H3N2Si2, bonded to Si", "atoms_like_it_with_itself": 4, "bond_lengths_ang": {"Si": [2.06]}, "height_over_the_clean_face's_outermost_heavy_atom_ang": 5.0, "binding_energy_eV": {"r²SCAN": 204.64, "HSE06": 204.65, "PBEsol": 204.58}, "shifts": [{"from": "free Si2Cl6's Cl bonded to Si", "eV": {"r²SCAN": -1.81, "HSE06": -1.81, "PBEsol": -1.84}, "initial-state_part_in_r²SCAN_eV": -1.02, "final-state_part_in_r²SCAN_eV": -0.79}], "in_r²SCAN": {"bader_charge_without_and_with_the_hole_e": [-0.75, 0.02], "species'_gain_of_bader_electrons_with_the_hole": 0.12, "range_of_the_like_atoms'_initial-state_shifts_from_this_one_eV": [-0.31, 0.15], "correction_for_the_hole's_images_already_included_eV": 2.68}}, {"line": "N 1s", "atom": "N3", "which_is": "N in Cl4H3N2Si2, bonded to 2 H and N", "atoms_like_it_with_itself": 1, "bond_lengths_ang": {"H": [1.01, 1.02], "N": [1.43]}, "hydrogen_bonds": ["donated to N, 2.25 Å from the H"], "height_over_the_clean_face's_outermost_heavy_atom_ang": 1.9, "binding_energy_eV": {"r²SCAN": 404.3, "HSE06": 404.32, "PBEsol": 404.27}, "shifts": [{"from": "the substrate's own line", "eV": {"r²SCAN": 3.88, "HSE06": 3.89, "PBEsol": 3.72}, "initial-state_part_in_r²SCAN_eV": 2.57, "final-state_part_in_r²SCAN_eV": 1.31}, {"from": "free N2H4's N bonded to 2 H and N", "eV": {"r²SCAN": -1.66, "HSE06": -1.67, "PBEsol": -1.73}, "initial-state_part_in_r²SCAN_eV": 0.06, "final-state_part_in_r²SCAN_eV": -1.72}], "in_r²SCAN": {"bader_charge_without_and_with_the_hole_e": [-0.81, -0.92], "species'_gain_of_bader_electrons_with_the_hole": 0.13, "correction_for_the_hole's_images_already_included_eV": 2.4}}, {"line": "Si 2p3/2", "atom": "Si4", "which_is": "Si in Cl4H3N2Si2, bonded to 3 Cl and Si", "atoms_like_it_with_itself": 1, "bond_lengths_ang": {"Cl": [2.06, 2.06, 2.06], "Si": [2.35]}, "height_over_the_clean_face's_outermost_heavy_atom_ang": 3.0, "binding_energy_eV": {"r²SCAN": 107.25, "HSE06": 107.39, "PBEsol": 107.1}, "shifts": [{"from": "the substrate's own line", "eV": {"r²SCAN": 2.58, "HSE06": 2.71, "PBEsol": 2.55}, "initial-state_part_in_r²SCAN_eV": 2.49, "final-state_part_in_r²SCAN_eV": 0.09}, {"from": "free Si2Cl6's Si bonded to 3 Cl and Si", "eV": {"r²SCAN": -1.93, "HSE06": -1.91, "PBEsol": -1.95}, "initial-state_part_in_r²SCAN_eV": -1.09, "final-state_part_in_r²SCAN_eV": -0.84}], "in_r²SCAN": {"bader_charge_without_and_with_the_hole_e": [1.74, 1.31], "species'_gain_of_bader_electrons_with_the_hole": 0.13, "correction_for_the_hole's_images_already_included_eV": 2.55}}, {"line": "N 1s", "atom": "N5", "which_is": "N in Cl4H3N2Si2, bonded to H, N and Si", "atoms_like_it_with_itself": 1, "bond_lengths_ang": {"H": [1.01], "N": [1.43], "Si": [1.71]}, "hydrogen_bonds": ["accepted from N, 2.40 Å from the H"], "height_over_the_clean_face's_outermost_heavy_atom_ang": 2.1, "binding_energy_eV": {"r²SCAN": 403.79, "HSE06": 403.83, "PBEsol": 403.84}, "shifts": [{"from": "the substrate's own line", "eV": {"r²SCAN": 3.37, "HSE06": 3.39, "PBEsol": 3.29}, "initial-state_part_in_r²SCAN_eV": 2.51, "final-state_part_in_r²SCAN_eV": 0.86}, {"from": "free N2H4's N bonded to 2 H and N", "eV": {"r²SCAN": -2.16, "HSE06": -2.17, "PBEsol": -2.16}, "initial-state_part_in_r²SCAN_eV": 0.0, "final-state_part_in_r²SCAN_eV": -2.16}], "in_r²SCAN": {"bader_charge_without_and_with_the_hole_e": [-1.19, -1.08], "species'_gain_of_bader_electrons_with_the_hole": 0.13, "correction_for_the_hole's_images_already_included_eV": 2.43}}, {"line": "N 1s", "atom": "N6", "which_is": "surface N bonded to H and Si, and to Si of the species", "atoms_like_it_with_itself": 1, "bond_lengths_ang": {"H": [1.03], "Si": [1.74], "species Si": [1.67]}, "hydrogen_bonds": ["donated to N, 1.88 Å from the H"], "height_over_the_clean_face's_outermost_heavy_atom_ang": 0.0, "binding_energy_eV": {"r²SCAN": 401.6, "HSE06": 401.62, "PBEsol": 401.66}, "shifts": [{"from": "the substrate's own line", "eV": {"r²SCAN": 1.18, "HSE06": 1.18, "PBEsol": 1.11}, "initial-state_part_in_r²SCAN_eV": 0.88, "final-state_part_in_r²SCAN_eV": 0.3}], "in_r²SCAN": {"bader_charge_without_and_with_the_hole_e": [-2.03, -1.6], "correction_for_the_hole's_images_already_included_eV": 2.24}}], "agreement_of_the_functionals": {"shifts_whose_sign_they_agree_on": 10, "shifts_whose_sign_they_disagree_on": 0, "their_mean_span": "0.08 eV, or 3% of the shifts' mean size"}, "clean_face's_top_atoms'_binding_energies_in_r²SCAN_eV": ["N bonded to 2 H and Si, 0.0 Å deep: 402.16", "Si bonded to 4 N, 1.4 Å deep: 104.83", "N bonded to H and 2 Si, 1.5 Å deep: 400.95", "N bonded to 3 Si, 1.2 Å deep: 400.59", "Si bonded to 4 N, 2.9 Å deep: 104.71", "N bonded to 3 Si, 2.9 Å deep: 400.64"], "structure": {"about": "In Å, with z along the outward normal. The atoms with lines are numbered, and the rest of the species and the slab's nearest atoms follow.", "cell_ang": [[13.158, 0.0, 0.0], [-6.579, 11.395, 0.0], [0.0, 0.0, 24.0]], "atoms": ["Si1 0.00 0.00 0.00", "Cl2 -0.42 -1.07 3.33", "N3 -2.32 1.16 0.29", "Si4 -0.63 -1.77 1.41", "N5 -0.92 1.36 0.49", "N6 -0.09 -0.38 -1.63", "Cl -2.60 -2.31 1.20", "Cl 0.47 -3.51 1.29", "Cl 1.91 0.48 0.67", "H -0.66 1.93 1.28", "H -2.70 1.97 -0.19", "H -2.80 1.01 1.17", "H -0.16 -1.38 -1.87", "Si -0.50 0.56 -3.04", "H -1.26 3.36 -0.80", "N -1.86 3.50 -1.61", "H -2.56 1.38 -2.41", "H -3.33 -0.32 -1.39", "H 2.23 0.16 -2.39", "H -2.45 4.30 -1.50", "H 1.85 -4.56 -0.80", "N 0.17 2.13 -2.87", "N 0.18 -2.75 -3.11", "N -2.19 0.77 -3.13", "H 1.91 2.92 -0.78", "N -0.08 -0.29 -4.49", "H 0.99 -2.89 -2.50", "H -1.39 -4.40 -0.78", "H -2.54 -3.43 -1.50", "H 4.07 0.39 -1.44", "N -4.29 -0.52 -1.63", "N 2.54 0.79 -3.13", "Si 0.65 -1.86 -4.51", "H -4.79 -0.82 -0.80", "H -4.43 3.95 -2.43", "N -1.87 -4.18 -1.64"]}, "run_times": ["the ground state of a slab in VASP, in PBEsol and then r²SCAN and then HSE06, with its answer to a field (169 atoms): 1,946 s on 16 vCPUs (AMD EPYC).", "a core hole of a slab in VASP, in PBEsol and then r²SCAN and then HSE06, 6 runs (169 atoms): 771 to 1,269 s each on 16 vCPUs (AMD EPYC, Intel Xeon)."]}